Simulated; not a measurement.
{"formula": "RbOH·H2O", "space_group": "P2_1/c", "property": "spin–orbit splittings at the band edges", "method": {"name": "r²SCAN with spin–orbit coupling", "program": "dft", "known_error": "In our tests on 11 semiconductors with no atom heavier than tellurium, r²SCAN's split-off energies were typically 5% under the measured ones (in Carrier and Wei, arXiv:cond-mat/0403409), while its gaps are usually too narrow, and its spin splittings have had only one test against measurement (Sakano et al., arXiv:1205.3005)."}, "notes": ["The bands, and so the gap, were made self-consistent with spin–orbit coupling, with no atom moved.", "The crystal has an inversion, which with time reversal keeps every level twofold, so no band's spins are split.", "Coordinates of k are in the reciprocal axes of the conventional cell.", "The remaining notes are on the crystal's structure and ground state.", "The gap in r²SCAN is typically 20 to 30% too narrow, by our tests."], "values": {"r²SCAN_gap_without_the_coupling_eV": 4.94, "r²SCAN_gap_with_the_coupling_eV": 4.94, "valence_top_at": "zone-boundary point k = (0.5, 0, 0)", "conduction_bottom_at": "Γ", "valence_spin_splitting_meV": 0, "valence_spin_splitting_coefficient_α_eV_Å": 0, "conduction_spin_splitting_meV": 0, "conduction_spin_splitting_coefficient_α_eV_Å": 0}, "structure": {"cell": {"a": 5.976, "b": 5.989, "c": 8.203, "beta": 110.08}, "sites": [["Rb", "4e", 0.1966, 0.2504, 0.4242], ["O", "4e", 0.1746, 0.7506, 0.4184], ["O", "4e", 0.4369, 0.6387, 0.2342], ["H", "4e", 0.2817, 0.7071, 0.3512], ["H", "4e", 0.2818, 0.7065, 0.0394], ["H", "4e", 0.485, 0.0164, 0.7462]], "relaxed_in": "r²SCAN", "starting_structure": "a guess, made by putting other elements into another crystal's structure, and relaxing or resizing it with learned potentials"}, "ground_state": {"method": "r²SCAN", "program": "dft", "energy_above_hull_meV_per_atom": 0, "magnetic_order": "none"}, "notes_on_the_results": {"notes": ["Without the coupling, neither edge is a threefold level that lies clear of the other bands, so no split-off energy is given."]}, "run_times": {"this_property": ["r²SCAN+SOC single point with band energies (24 atoms, 36 k-points, with a search for the band edges over many further k-points): 18 s on 16 vCPUs (Intel Xeon)."]}}